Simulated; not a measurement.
{"formula": "BaGe6", "space_group": "Cmcm", "property": "electron–phonon coupling and superconductivity", "method": {"name": "Harmonic phonons and their coupling to the electrons by linear response in r²SCAN, without spin–orbit coupling, and then the isotropic Eliashberg equations, with an assumed μ* of 0.13, the conventional value (arXiv:cond-mat/9604124), which we take at the phonons' root mean square energy", "program": "dft", "known_error": "In our tests on 39 superconductors it gave 0.3 to 5.5 times the measured transition temperature, and typically 1.3 times, on 20 its λ was typically 1.5 times the value inferred from experiment, and a few metals that hardly superconduct, or don't, got transitions of up to 12 K."}, "notes": ["The mesh of phonons stands for a supercell 13 Å wide. The electrons' smearing of 0.4 eV, with which the phonons were calculated, can hide a weak charge-density wave. For the sums over the Fermi surface, the phonons and their coupling were interpolated onto a much denser mesh.", "Our own script gets the gap at 0 K, which is Δ and not 2Δ, from the isotropic transition by Mitrović's fit, the coherence length from that gap, and the penetration depth from λ and the plasma energy, as means over directions for a crystal without defects."], "caution": "Some of these results are doubtful; see the notes after them.", "structure": {"cell": {"a": 4.766, "b": 10.827, "c": 12.526}, "sites": [["Ba", "4c", 0, 0.2281, 0.25], ["Ge", "8f", 0, 0.0564, 0.6474], ["Ge", "8f", 0, 0.2515, 0.5374], ["Ge", "8f", 0, 0.4762, 0.5987]], "relaxed_in": "r²SCAN", "starting_structure": "a measured one from the Crystallography Open Database"}, "values": {"electron_phonon_coupling_lambda": 0.66, "lambda_by_the_element_that_moves": {"Ba": 0.13, "Ge": 0.53}, "three_lowest_branches_share_of_lambda_percent": 18, "most_strongly_coupled_share_of_the_zone_that_gives_half_of_lambda_percent": 29, "superconducting_temperature_K": 2.6, "superconducting_temperature_at_other_mu_star_K": {"0.10": 3.7, "0.16": 1.8}, "superconducting_temperature_anisotropic_K": 2.8, "superconducting_temperature_by_mcmillans_formula_K": 2.9, "superconducting_temperature_by_allen_and_dynes_formula_K": 3.0, "superconducting_gap_meV": 0.4, "gap_spread_percent": 36, "london_penetration_depth_nm": 57, "coherence_length_nm": 220, "sommerfeld_coefficient_with_phonon_enhancement_mJ_per_K2_per_mol_of_formula_units": 9.6, "states_of_both_spins_at_fermi_level_per_eV_per_atom": 0.35, "plasma_energy_eV": 4.5, "root_mean_square_fermi_speed_1e6_m_per_s": 0.71, "coupling_weighted_logarithmic_mean_phonon_energy_meV": 11, "coupling_weighted_root_mean_square_phonon_energy_meV": 15, "lambda_times_mean_square_phonon_energy_meV2": 150, "phonon_energy_below_which_half_of_lambda_lies_meV": 10, "highest_phonon_energy_meV": 30}, "ground_state": {"method": "r²SCAN", "program": "dft", "energy_above_hull_meV_per_atom": 91, "magnetic_order": "none"}, "notes_on_the_results": {"notes": ["The density of states is averaged over much less than 0.1 eV, and a mean over that range differs from it.", "The anisotropic transition temperature is from equations that let the gap vary over the Fermi surface, and follow the density of states away from the Fermi level. At a quarter of that temperature, the middle 90% of the states at the Fermi level have gaps of 0.36 to 0.51 meV, a spread of 36% of their mean.", "With an eighth of the points on the mesh for the Fermi surface, λ comes out within 1%, and the transition within 0.1 K. The full mesh's density of states is within 3% of the converged one. The phonons' own mesh wasn't refined. The phonons were calculated directly at none of the wavevectors that would double the primitive cell, so an instability there could be missed."]}, "run_times": {"this_property": ["r²SCAN single point (14 atoms, 30 k-points): 7 s on 4 vCPUs (AMD EPYC).", "r²SCAN single point (14 atoms, 324 k-points): 12 s on 16 vCPUs (Intel Xeon).", "r²SCAN relaxation (14 atoms, 128 k-points, 5 steps): 11 s on 16 vCPUs (Intel Xeon).", "r²SCAN DFPT electron–phonon coupling with its ground state, Boltzmann resistivity and Eliashberg equations (14 atoms, 243 k-points, 9-point q-mesh, 4,608-point fine k- and q-mesh): 54 min on 60 vCPUs (AMD EPYC).", "Together these used 54 vCPU-hours."]}}